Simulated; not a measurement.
{"formula": "In0.208Lu1.792O3", "space_group": "Ia-3", "property": "random alloy", "of": {"alloy": "(In1-xLux)2O3", "x": 0.896}, "method": {"name": "r²SCAN on a special quasirandom cell of 120 atoms, at 0 K and without the entropy of mixing; the gap is HSE06's without spin–orbit coupling, self-consistent on one k-point, plus what a dense mesh adds in the end members, and with degenerate band edges averaged", "program": "The DFT code, and icet 4.0 for the arrangement", "known_error": "In our tests on crystals other than halides to which it gave 4 to 6 eV, HSE06 missed 14 measured band gaps by 0.4 eV on average, nearly always too narrow, and 28 edges of absorption by as much, either way; in 15 alloys, mostly of tetrahedral semiconductors, its bowing was 0.2 eV off on average."}, "notes": ["In our tests two codes' mixing energies differed by up to 1.3 meV per atom, which here would be 0.03 eV in the interaction parameter.", "The distances are means over each shared site's 6 nearest atoms.", "In is spread evenly over 2 kinds of site, though real atoms may prefer one.", "The formation energy is relative to hcp Lu (ferromagnetic in r²SCAN, unlike the real metal; the moments lower it by about 25 meV per atom), tetragonal In and O₂ molecules.", "Our list of phases has no other structure of this formula, so none was compared."], "values": {"band_gap_eV": 4.83, "band_gap_with_spin_orbit_eV": null, "gap_type": "direct", "valence_top_at": "Γ", "conduction_bottom_at": "Γ", "bowing_at_this_x_eV": 2.61, "end_members_gaps_in_this_structure_eV": {"In2O3": 2.6, "Lu2O3": 5.36}, "mixing_energy_meV_per_atom": 9.1, "interaction_parameter_eV_per_shared_site": 0.243, "formation_energy_eV_per_atom": -3.642, "density_g_per_cm3": 9.26, "volume_Å3_per_atom": 13.83, "volume_above_vegards_law_percent": 0.1, "mean_nearest_neighbour_distances_Å": {"In–O": 2.21, "Lu–O": 2.23}}, "structure": {"cell": {"a": 10.342}, "sites": [[{"In": 0.104, "Lu": 0.896}, "8a", 0, 0, 0], [{"In": 0.104, "Lu": 0.896}, "24d", 0.283, 0, 0.25], ["O", "48e", 0.0973, 0.1418, 0.63]], "relaxed_in": "r²SCAN", "starting_structure": "one between the relaxed In2O3 and Lu2O3, both begun in the structure of In2O3, which is a measured one from the Crystallography Open Database"}, "ground_state": {"method": "r²SCAN", "program": "dft", "energy_above_hull_meV_per_atom": 9}, "notes_on_the_results": {"notes": ["The gap with spin–orbit coupling has no value, since the coupling was calculated in r²SCAN, whose valence top here is probably Lu's 4f level, which HSE06 puts deeper.", "The structure is the supercell's average, in In2O3's symmetry, and the atoms lie up to 0.04 Å from its sites. A learned potential took the relaxation's first steps, and DFT finished it."]}, "run_times": {"this_property": ["The learned potential PET-MAD, first guess at the structure, which DFT may not use, 2 runs (40 atoms): 12 to 16 s each on 4 vCPUs (Intel Xeon).", "r²SCAN single point, 4 runs (40 atoms): from 15 s (24 k-points) to 88 s (3×3×3 k-mesh, spin-polarised) on 4 vCPUs, summing to 3.0 min.", "r²SCAN single point (40 atoms, 5×5×5 k-mesh): 3 s on one H100 GPU.", "r²SCAN single point, 2 runs (40 atoms): 24 s (5×5×5 k-mesh) and 39 s (3×3×3 k-mesh, spin-polarised) on 16 vCPUs (AMD EPYC).", "r²SCAN relaxation (40 atoms, 3×3×3 k-mesh, 6 steps): 6 s on one H100 GPU.", "r²SCAN relaxation, 4 runs: from 29 s (40 atoms, 3×3×3 k-mesh, 2 steps) to 22 min (120 atoms, 2×2×2 k-mesh, 4 steps) on 16 vCPUs, summing to 24 min.", "r²SCAN single point with band energies (40 atoms, 3×3×3 k-mesh, bands at 25 k-points): 3 s on one H100 GPU.", "r²SCAN single point with band energies, 4 runs (40 atoms, bands at 2 k-points): from 14 s (3×3×3 k-mesh) to 29 s (3 k-points) on 4 vCPUs, summing to 84 s.", "r²SCAN single point with band energies, 2 runs: 29 s (40 atoms, 3×3×3 k-mesh, bands at 25 k-points) and 18 min (120 atoms, 1 k-point, bands at 13 k-points) on 16 vCPUs.", "The learned potential PET-MAD, relaxations of the shaken end members, with the choice of their supercell (120 atoms): 64 s on 4 vCPUs (Intel Xeon).", "HSE06 single point with band energies, 2 runs (40 atoms, 3×3×3 k-mesh, bands at 2 k-points): 2.2 to 4.2 min each on 32 vCPUs (Intel Xeon).", "HSE06 single point with band energies, 2 runs (40 atoms, 3 k-points, bands at 2 k-points): 4.5 to 9.5 min each on 16 vCPUs (Intel Xeon).", "icet and the learned potential PET-MAD, search for a special quasirandom structure, and its relaxation to start DFT from (120 atoms): 50 s on 4 vCPUs (Intel Xeon).", "r²SCAN+SOC single point with band energies, 2 runs (40 atoms, 3 k-points, bands at 2 k-points): 4.7 to 13 min each on 4 vCPUs (Intel Xeon).", "r²SCAN+SOC single point with band energies (120 atoms, 1 k-point, bands at 1 k-point): 95 min on 16 vCPUs (Intel Xeon).", "HSE06 single point with unfolded bands (120 atoms, 1 k-point, bands at 1 k-point): 16 min on 32 vCPUs (AMD EPYC).", "HSE06 single point with unfolded bands (120 atoms, 1 k-point, bands at 1 k-point): 18 min on 60 vCPUs (Intel Xeon).", "Together these used 73 vCPU-hours and 11 s of an H100.", "Its runs, timed or not, include those on its pure end members."]}}